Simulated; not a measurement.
{"material": "amorphous SiO₂/largely crystalline HfO₂ with an oxide layer of 50% La and 50% Tm", "family": "dipole layers between amorphous silica and largely crystalline hafnia", "design": {"dopant": "La", "codopant": "Tm", "share": 50}, "added_cations_1e14_per_cm2": {"La": 3.63, "Tm": 3.63}, "method": "Learned potentials made this structure. NEP89 quenched the two films, and PET-MAD relaxed them, and then, with every mass set to 25 u, melted the middle of the stack at 5000 K, held it at 3200 K for 4.5 ps, cooled it to 1400 K in 9 ps and then to 100 K, and relaxed it. r²SCAN in our DFT code at 500 eV (PAW, Γ point, dipole correction) then relaxed it for up to 12 steps, towards 0.12 eV/Å. Atoms tagged 0 stayed where the potentials put them, and those tagged 2 moved as one body. The undoped stacks' and crystalline oxides' values were calculated beforehand in our DFT code, with the same PAW files. A threshold shift is the vacuum step of a blank, which is the same stack with a layer of HfO₂, less this stack's. The learned potential is poor for open 4f shells, so it melted Lu in place of Tm, and only the DFT relaxation tells the two apart. There Tm is trivalent, with its 4f electrons held in the core, so their levels are left out of the gap.", "check_against_measurements": "This method missed its check: for six elements, differences between mean shifts were 0.32 V off, where 0.25 was allowed and predicting no change gives 0.44. That supports a large change's direction, and not its size. The other quantities are unchecked. No measured shift was compared for Tm.", "limits": "There is no silicon channel, gate metal or fixed charge, and the layer was put at the interface by hand. The potentials have no explicit long-range electrostatics. PET-MAD's energies favour large dipoles more than r²SCAN's do, so it probably exaggerates differences between layers. The slab's free faces can set its gap. The melt's height is fixed by an assumed volume for each oxide, which the added thickness mostly repeats.", "note": "This is one small glass. Its step scatters from glass to glass by 0.6 to 1.2 V, depending on the layer, so only the mean of many is a prediction. A state's shares are as our DFT code divides it among the atoms, and another division would give other shares.", "caution": "Some of these results are doubtful; see the notes after them.", "zero_of_the_shifts": "The blank only adds HfO₂ to HfO₂, which should shift nothing, yet its vacuum step lies 0.26 ± 0.05 V from that of the stack with no layer, for an unknown cause. So the zero of these shifts is unsure by about that much, and those from the blank were mostly more negative than the measured ones.", "threshold_shift_of_all_cells_V": {"mean": -0.441, "standard_error": 0.075, "cells": 128, "mean_from_the_stack_with_no_layer": -0.177}, "r2SCAN": {"vacuum_step_hafnia_less_silica_eV": -1.141, "slab_gap_eV": 4.341, "highest_filled_state_shares": {"O": 0.92, "Si": 0.0, "Hf": 0.03, "Tm": 0.0, "La": 0.05}, "lowest_empty_state_shares": {"O": 0.55, "Si": 0.04, "Hf": 0.08, "Tm": 0.07, "La": 0.27}, "threshold_shift_V": -0.684, "largest_force_left_eV_per_angstrom": 0.092, "dopants": {"La": {"effective_coordination_number": 4.51, "oxygen_bond_angstrom": 2.384, "share_of_its_oxygens_on_Si": 0.44, "share_of_its_oxygens_on_Hf": 0.5}, "Tm": {"effective_coordination_number": 4.87, "oxygen_bond_angstrom": 2.184, "share_of_its_oxygens_on_Si": 0.62, "share_of_its_oxygens_on_Hf": 0.33}}, "Si_O_Si_bridges": 41, "oxygens_on_one_Si": 14, "O_O_bonds": 0}, "structure_from_the_learned_potentials": {"cell_angstrom": [10.5, 10.5, 29.0], "elements": "O Si O O O O O O Si Si O O O Si O O O Si O O Si O O O Si Si O Si Si Si Si O O O O O O Si Si O Si O Si O O O O O Si Si O O O Si O O O Si O O Si O Si O O Si Si O O O O O Hf O O O Hf O O O O O O O O O Hf O Hf O O O O O O O Hf O O O O O Hf O Hf O O O Hf O Hf Hf Hf O O O Hf O Hf Hf O O O Hf Hf O Hf O Hf O O Hf O O O Hf O Hf Hf Hf O Hf O O Tm La O O O O O O La O La O Tm La O O O Tm Tm O", "tags": "11000011000111110101000110110001100010001001010111000100100101010110100021211122221122221212212211122111121222221212111121122122212211111212211111111111111111111111", "positions_angstrom": [[5.75, 8.784, 13.142], [0.756, 1.168, 9.208], [7.84, 9.416, 5.563], [8.157, 5.403, 7.352], [1.144, 0.239, 5.809], [3.814, 4.537, 5.55], [6.366, 8.828, 10.253], [6.455, 1.007, 9.746], [5.002, 1.686, 6.085], [2.759, 5.348, 6.513], [5.724, 2.92, 5.339], [5.286, 3.456, 12.215], [4.231, 10.258, 9.489], [3.29, 0.422, 10.598], [2.11, 6.982, 10.408], [3.972, 6.796, 12.324], [7.448, 3.324, 8.86], [9.213, 5.412, 11.312], [1.737, 1.59, 7.932], [3.624, 10.271, 12.076], [8.158, 5.497, 5.724], [0.932, 2.723, 5.611], [3.029, 6.828, 5.931], [9.226, 5.023, 9.725], [0.757, 7.708, 11.049], [9.995, 9.21, 8.615], [10.19, 8.477, 10.054], [10.002, 2.389, 11.75], [6.322, 9.556, 6.129], [4.019, 7.942, 6.547], [8.679, 4.283, 8.402], [4.82, 6.075, 10.04], [10.388, 6.479, 11.657], [1.177, 5.092, 6.411], [6.14, 9.698, 7.747], [0.122, 8.522, 5.566], [0.781, 9.161, 14.907], [4.744, 5.787, 8.409], [5.435, 4.437, 5.794], [9.903, 0.354, 8.664], [3.376, 6.128, 10.994], [5.652, 0.36, 5.468], [0.051, 3.935, 6.189], [3.069, 4.538, 11.101], [9.838, 3.474, 7.584], [5.051, 3.41, 9.647], [8.956, 8.503, 7.602], [1.725, 0.221, 10.172], [7.235, 4.188, 15.734], [6.131, 2.406, 8.971], [4.578, 7.365, 7.983], [5.369, 8.294, 5.715], [9.338, 4.465, 5.235], [4.748, 10.012, 13.344], [8.583, 6.984, 5.324], [2.973, 9.179, 6.456], [0.161, 2.279, 10.238], [1.333, 9.26, 6.413], [5.412, 1.902, 7.63], [3.389, 1.99, 10.929], [9.041, 8.372, 5.981], [5.648, 0.847, 13.747], [1.845, 1.586, 6.312], [7.92, 9.564, 16.391], [5.596, 4.886, 7.356], [4.214, 3.371, 11.048], [5.859, 10.008, 9.319], [3.397, 1.702, 5.902], [8.486, 1.891, 11.882], [3.217, 5.222, 8.095], [0.969, 8.95, 7.97], [6.674, 5.241, 5.095], [6.476, 7.733, 23.479], [1.273, 2.509, 19.908], [10.432, 5.994, 23.852], [9.312, 6.09, 20.157], [8.036, 9.507, 18.414], [9.305, 2.457, 20.263], [2.374, 9.491, 23.899], [5.179, 9.482, 23.848], [2.693, 4.235, 22.075], [10.473, 4.246, 21.889], [4.082, 9.536, 20.292], [1.628, 4.331, 18.037], [2.375, 5.985, 23.893], [7.949, 0.736, 22.088], [6.475, 0.734, 23.475], [7.621, 9.487, 23.905], [8.19, 6.088, 18.385], [10.48, 0.738, 21.892], [6.827, 0.724, 18.213], [10.425, 2.498, 23.843], [2.699, 0.736, 22.084], [1.226, 8.637, 12.273], [5.23, 7.728, 21.89], [7.951, 7.74, 22.094], [2.795, 9.449, 18.708], [4.262, 4.382, 18.053], [1.647, 0.568, 18.218], [5.222, 4.232, 21.882], [2.369, 2.49, 23.894], [4.068, 2.439, 20.166], [8.162, 2.372, 18.547], [9.335, 9.422, 20.139], [5.465, 0.704, 19.799], [10.481, 7.752, 21.899], [7.844, 5.551, 16.395], [7.945, 4.242, 22.082], [3.813, 5.985, 22.366], [7.616, 2.487, 23.894], [9.063, 5.99, 22.378], [1.225, 4.239, 23.472], [0.258, 4.241, 19.703], [5.228, 0.729, 21.887], [1.633, 7.824, 18.17], [5.178, 5.978, 23.844], [5.536, 7.693, 19.742], [0.257, 6.293, 14.789], [0.22, 7.751, 19.746], [2.806, 6.084, 18.426], [5.174, 2.486, 23.841], [6.958, 7.734, 18.274], [1.376, 9.448, 20.152], [1.231, 7.74, 23.482], [1.226, 0.739, 23.477], [4.07, 5.962, 20.197], [3.814, 9.486, 22.371], [7.621, 5.983, 23.903], [9.059, 2.491, 22.369], [9.468, 7.721, 18.016], [10.431, 9.498, 23.863], [3.809, 2.486, 22.364], [1.338, 6.001, 19.937], [5.724, 4.377, 15.127], [6.58, 9.488, 19.979], [3.876, 4.331, 15.845], [7.093, 2.962, 16.83], [6.471, 4.235, 23.47], [0.259, 0.721, 19.766], [9.067, 9.491, 22.383], [2.7, 7.738, 22.087], [5.262, 4.201, 19.8], [6.579, 2.637, 19.778], [6.602, 5.691, 19.591], [6.891, 2.5, 13.04], [5.521, 0.881, 16.241], [4.147, 7.829, 18.357], [3.207, 6.188, 16.382], [8.13, 3.582, 14.507], [9.873, 4.057, 12.095], [0.495, 1.754, 12.899], [7.796, 5.977, 11.813], [2.36, 7.215, 14.465], [3.701, 2.393, 16.284], [9.4, 8.142, 15.522], [4.249, 0.47, 18.171], [6.102, 7.34, 11.662], [0.245, 4.155, 14.478], [3.581, 9.798, 14.486], [9.372, 0.768, 18.27], [2.471, 4.529, 14.452], [2.785, 2.415, 18.341], [1.595, 10.357, 13.411], [9.204, 4.181, 18.312]]}, "structure_after_r2SCAN": {"cell_angstrom": [10.5, 10.5, 29.0], "elements": "O Si O O O O O O Si Si O O O Si O O O Si O O Si O O O Si Si O Si Si Si Si O O O O O O Si Si O Si O Si O O O O O Si Si O O O Si O O O Si O O Si O Si O O Si Si O O O O O Hf O O O Hf O O O O O O O O O Hf O Hf O O O O O O O Hf O O O O O Hf O Hf O O O Hf O Hf Hf Hf O O O Hf O Hf Hf O O O Hf Hf O Hf O Hf O O Hf O O O Hf O Hf Hf Hf O Hf O O Tm La O O O O O O La O La O Tm La O O O Tm Tm O", "tags": "11000011000111110101000110110001100010001001010111000100100101010110100021211122221122221212212211122111121222221212111121122122212211111212211111111111111111111111", "positions_angstrom": [[5.606, 8.627, 13.098], [0.746, 1.174, 9.197], [7.84, 9.416, 5.563], [8.157, 5.403, 7.352], [1.144, 0.239, 5.809], [3.814, 4.537, 5.55], [6.293, 8.818, 10.267], [6.39, 1.006, 9.778], [5.002, 1.686, 6.085], [2.759, 5.348, 6.513], [5.724, 2.92, 5.339], [5.162, 3.379, 12.15], [4.183, 10.217, 9.396], [3.226, 0.335, 10.517], [2.049, 6.922, 10.269], [3.807, 6.677, 12.266], [7.448, 3.324, 8.86], [9.202, 5.357, 11.322], [1.737, 1.59, 7.932], [3.542, 10.123, 11.956], [8.158, 5.497, 5.724], [0.932, 2.723, 5.611], [3.029, 6.828, 5.931], [9.236, 5.004, 9.726], [0.726, 7.646, 10.961], [9.995, 9.21, 8.615], [10.13, 8.422, 10.023], [9.985, 2.344, 11.719], [6.322, 9.556, 6.129], [4.019, 7.942, 6.547], [8.679, 4.283, 8.402], [4.784, 6.041, 10.032], [10.412, 6.408, 11.642], [1.177, 5.092, 6.411], [6.14, 9.698, 7.747], [0.122, 8.522, 5.566], [0.586, 9.018, 14.745], [4.744, 5.787, 8.409], [5.435, 4.437, 5.794], [9.903, 0.354, 8.664], [3.279, 6.047, 10.901], [5.652, 0.36, 5.468], [0.051, 3.935, 6.189], [2.971, 4.46, 10.946], [9.838, 3.474, 7.584], [5.023, 3.404, 9.601], [8.956, 8.503, 7.602], [1.66, 0.151, 10.123], [6.702, 4.023, 15.481], [6.124, 2.406, 8.965], [4.578, 7.365, 7.983], [5.369, 8.294, 5.715], [9.338, 4.465, 5.235], [4.631, 9.871, 13.206], [8.583, 6.984, 5.324], [2.973, 9.179, 6.456], [0.214, 2.303, 10.233], [1.333, 9.26, 6.413], [5.412, 1.902, 7.63], [3.346, 1.9, 10.832], [9.041, 8.372, 5.981], [5.528, 0.709, 13.541], [1.845, 1.586, 6.312], [7.442, 9.352, 16.148], [5.596, 4.886, 7.356], [4.123, 3.306, 10.959], [5.816, 9.993, 9.311], [3.397, 1.702, 5.902], [8.507, 1.746, 11.716], [3.217, 5.222, 8.095], [0.969, 8.95, 7.97], [6.674, 5.241, 5.095], [5.803, 7.513, 23.176], [0.617, 2.307, 19.578], [9.759, 5.774, 23.55], [8.654, 5.865, 19.874], [7.382, 9.292, 18.147], [8.647, 2.243, 19.974], [1.701, 9.27, 23.597], [4.506, 9.262, 23.546], [2.02, 4.015, 21.773], [9.8, 4.026, 21.586], [3.402, 9.331, 19.984], [0.914, 4.122, 17.636], [1.702, 5.765, 23.591], [7.275, 0.516, 21.785], [5.801, 0.514, 23.173], [6.947, 9.267, 23.602], [7.532, 5.894, 18.111], [9.806, 0.517, 21.589], [6.176, 0.506, 17.929], [9.752, 2.278, 23.54], [2.025, 0.515, 21.782], [1.221, 8.571, 12.171], [4.556, 7.507, 21.588], [7.278, 7.52, 21.792], [2.124, 9.244, 18.391], [3.585, 4.124, 17.76], [0.962, 0.351, 17.892], [4.549, 4.012, 21.58], [1.695, 2.27, 23.592], [3.39, 2.227, 19.866], [7.499, 2.162, 18.276], [8.678, 9.221, 19.853], [4.787, 0.488, 19.499], [9.808, 7.531, 21.597], [7.304, 5.376, 16.142], [7.272, 4.021, 21.78], [3.14, 5.764, 22.063], [6.943, 2.267, 23.591], [8.39, 5.77, 22.076], [0.552, 4.019, 23.169], [-0.412, 4.025, 19.398], [4.555, 0.509, 21.585], [0.965, 7.603, 17.865], [4.505, 5.758, 23.542], [4.866, 7.48, 19.444], [-0.251, 6.109, 14.69], [-0.425, 7.53, 19.469], [2.154, 5.875, 18.114], [4.5, 2.265, 23.538], [6.3, 7.527, 17.997], [0.718, 9.238, 19.843], [0.558, 7.52, 23.18], [0.552, 0.519, 23.174], [3.397, 5.742, 19.888], [3.141, 9.266, 22.068], [6.948, 5.763, 23.6], [8.385, 2.27, 22.066], [8.824, 7.512, 17.786], [9.757, 9.278, 23.56], [3.136, 2.266, 22.062], [0.684, 5.766, 19.618], [5.205, 4.266, 14.895], [5.897, 9.274, 19.692], [3.361, 4.161, 15.573], [6.492, 2.788, 16.557], [5.798, 4.014, 23.168], [-0.401, 0.514, 19.466], [8.394, 9.27, 22.08], [2.026, 7.518, 21.784], [4.595, 3.98, 19.514], [5.904, 2.421, 19.485], [5.928, 5.458, 19.272], [6.79, 2.266, 12.766], [4.902, 0.758, 15.948], [3.483, 7.624, 18.068], [2.669, 5.996, 16.122], [7.709, 3.411, 14.343], [9.752, 3.984, 12.115], [0.391, 1.694, 12.916], [7.783, 5.943, 11.784], [1.876, 6.916, 14.126], [3.026, 2.226, 15.923], [9.103, 8.074, 15.395], [3.566, 0.294, 17.87], [6.015, 7.228, 11.615], [-0.218, 3.956, 14.696], [3.493, 9.818, 14.398], [8.722, 0.582, 17.981], [1.969, 4.416, 14.176], [2.129, 2.196, 18.011], [1.496, 10.296, 13.38], [8.547, 3.961, 18.028]]}, "notes_on_the_results": {"known_limit": "Where our DFT code holds a lanthanide's 4f shell in the core, it uses pslibrary's PAW files with an added f projector. That projector was set by agreement with VASP, so a repeat in VASP isn't wholly independent. "}, "run_times": ["melt and quench of 2 cells with the learned potential PET-MAD, 64 runs (164 atoms): 2,121 to 5,505 s each on 4 vCPUs (AMD EPYC, Intel Xeon).", "r²SCAN relaxation in our DFT code, 128 runs (164 atoms): 119 to 1,366 s each on 16 vCPUs (AMD EPYC, Intel Xeon).", "HSE06 single point in our DFT code, 4 runs (164 atoms): 464 to 1,400 s each on 16 vCPUs (AMD EPYC, Intel Xeon)."]}